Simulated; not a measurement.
{"formula": "NH4CsF2", "space_group": "Pnma", "property": "point defect", "of": {"defect": "F on N's site"}, "method": {"name": "HSE06 supercell at one k-point, with the atoms held where r²SCAN left them after a search in PBEsol, and corrected for its size", "program": "VASP 6.6.1, with our DFT code for the band gap and the permittivities, and pydefect 0.10.1 for the correction"}, "notes": ["Charges from +2 to 0 were calculated, in a supercell of 128 atoms whose images lie 11.0 Å apart. There, at one mean-value k-point, away from Γ, VASP relaxed twelve defect structures with PBEsol, and then, with r²SCAN, the best at each charge that the defect held. A relaxation stops, often at its first step in the second functional, once it is predicted to gain under 4 meV more in the first or 8 meV in the second, and that gain is counted. One that runs out of steps may have up to 50 meV left. The size correction (after Kumagai and Oba) uses a static permittivity of 6.5 to 9.2 by axis.", "Only the nearest neighbours are listed, so longer bonds may be left out.", "The remaining notes are on the crystal's structure and ground state.", "The gap in r²SCAN is typically 20 to 30% too narrow, by our tests."], "caution": "Some of these results are doubtful; see the notes after them.", "structure": {"cell": {"a": 7.189, "b": 4.139, "c": 13.622}, "sites": [["Cs", "4c", 0.1084, 0.25, 0.1444], ["N", "4c", 0.3574, 0.25, 0.8934], ["H", "4c", 0.2658, 0.25, 0.8331], ["H", "4c", 0.4895, 0.25, 0.8639], ["H", "8d", 0.1698, 0.545, 0.4361], ["F", "4c", 0.1365, 0.25, 0.7398], ["F", "4c", 0.2593, 0.25, 0.4984]], "relaxed_in": "r²SCAN", "starting_structure": "a calculated one from the Materials Project"}, "values": {"host_band_gap_eV": 7.72, "stable_charges": [2, 0], "further_charges_may_be_stable": true, "transition_levels": [{"charges": "+2/0", "above_valence_band_eV": 4.45, "below_conduction_band_eV": 3.27}]}, "ground_state": {"method": "r²SCAN", "program": "our DFT code", "energy_above_hull_meV_per_atom": 0, "magnetic_order": "none"}, "notes_on_the_results": {"notes": ["VASP then ran HSE06 on three of the defect's structures and on the perfect cell, with the atoms held. Those are the states that were stable in r²SCAN or might become so, and the hybrid hasn't tested any other charge. The valence-band top is the perfect cell's highest level, moved by r²SCAN's step from its k-point to the true top, and the gap of 7.7 eV is HSE06's by our DFT code.", "As the Fermi level rises through the gap, the defect's charge goes from +2 to 0. (+2/0) lies 4.45 eV above the valence-band top and 3.27 eV below the conduction-band bottom. It takes more than one electron at once (negative U), and there the charge +1 lies 2.34 eV higher. No negative state was found to be stable in the gap.", "Counting from the valence-band top, the study from r²SCAN's energies, in the same gap, has (+2/0) at 4.30 eV.", "At a charge of +2, it has 3 H at 1.35 to 1.42 Å, where N had 4 H at 1.04 Å (of which 1 H is now 2.66 Å away), and lies 0.7 Å off the site, and one H atom has moved 1.1 Å away from the defect's site. At a charge of 0, it has 2 H at 1.24 to 1.32 Å, where N had 4 H at 1.04 Å (of which 2 H are now 2.54 to 2.85 Å away), and lies 1.5 Å off the site, and 5 H atoms have moved 0.7 to 0.9 Å off their sites.", "No run was made at a negative charge, since the search stops where PBEsol shows no level of the defect's own for more electrons, so such a state isn't ruled out.", "HSE06 often makes so wide a gap too narrow, by a few tenths of an eV or, in the widest, by over 2 eV, so levels may lie further from one edge or both than is given, and one just inside the true gap may be missed."], "on_the_method": {"known_error": "This sort of defect wasn't checked systematically, but donors' levels deeper than 0.1 eV were 0.3 eV from measured ones on average, and anion vacancies' 0.5 eV."}}, "run_times": {"this_property": ["Our DFT code, r²SCAN single point (32 atoms, 24 k-points): 13 s on 4 vCPUs (AMD EPYC).", "Our DFT code, r²SCAN single point (32 atoms, 96 k-points): 8 s on 16 vCPUs (AMD EPYC).", "Our DFT code, HSE06 single point with band energies (32 atoms, 18 k-points, bands at 1 k-point): 39 s on 16 vCPUs (AMD EPYC).", "Our DFT code, r²SCAN single point with band energies (32 atoms, 48 k-points, bands at 4 k-points): 22 s on 4 vCPUs (AMD EPYC).", "Our DFT code, r²SCAN DFPT Γ-point phonons, permittivity and Born charges with their ground state (32 atoms, 24 k-points, further k-points of its own for the field's response): 57 s on 16 vCPUs (AMD EPYC).", "pydefect, finite-size charge corrections, 11 runs: 2 to 3 s each on 4 vCPUs (AMD EPYC), summing to 27 s.", "Its runs, timed or not, include those on the perfect crystal, and the semilocal search for the defect's structures."]}}